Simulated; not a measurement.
{"formula": "Mn6O11F", "space_group": "Amm2", "property": "magnetic ground state among collinear orders", "method": {"name": "r²SCAN+U (U = 1.7 eV on Mn)", "program": "dft", "known_error": "On oxides and halides with a U in our tests, it told rightly whether a magnet has a net moment or is an antiferromagnet in 158 of 184, missed measured ordered moments by 0.3 μB on average, and gave an order to 10 of 11 that really have none. Its competing phases and elements may have used any of our builds. Put on one zero, their energies agreed within 0.13 meV per atom in nine of ten, but about one magnetic run in fifty ended in another state."}, "notes": ["The moments are spins alone, and a site's is that within a sphere whose radius is about 0.4 of its atom's shortest bond.", "A label such as Mn1 counts that element's sites, in the structure's order."], "caution": "Some of these results are doubtful; see the notes after them.", "structure": {"cell": {"a": 2.91, "b": 18.577, "c": 6.329}, "sites": [["Mn", "2a", 0, 0, 0], ["Mn", "2b", 0.5, 0, 0.4726], ["Mn", "4d", 0, 0.167, 0.4892], ["Mn", "4e", 0.5, 0.1669, 0.9896], ["O", "2a", 0, 0, 0.2908], ["O", "4d", 0, 0.1664, 0.1837], ["O", "4d", 0, 0.1663, 0.7952], ["O", "4e", 0.5, 0.0647, 0.9881], ["O", "4e", 0.5, 0.1015, 0.4901], ["O", "4e", 0.5, 0.2314, 0.4894], ["F", "2a", 0, 0, 0.6897]], "relaxed_in": "r²SCAN+U (U = 1.7 eV on Mn)", "starting_structure": "a calculated one from the Materials Project"}, "values": {"magnetic_order": "antiferromagnetic", "kind_of_order_is_decided_in_this_method": false, "net_moment_μB_per_formula_unit": 0.0, "site_moments_μB": {"Mn1": [2.75, -2.75], "Mn2": [3.09, -3.09], "Mn3": [2.61, -2.61], "Mn4": [2.63, -2.63], "O1": [0.08, -0.08], "F": [0.04, -0.04]}, "list_of_orders": [{"order": "the ground state's order (spins opposed in none of the Mn1–Mn1 pairs at 2.92 Å, all of the Mn3–Mn4 pairs at 3.42 Å, all of the Mn1–Mn4 pairs at 3.44 Å, all of the Mn2–Mn3 pairs at 3.44 Å, none of the Mn3–Mn4 pairs at 3.48 Å and none of the Mn1–Mn2 pairs at 3.64 Å)", "energy_meV_per_magnetic_atom": -7.0}, {"order": "spins opposed in none of the Mn1–Mn1 pairs at 2.92 Å, all of the Mn3–Mn4 pairs at 3.42 Å, half of the Mn1–Mn4 pairs at 3.44 Å, half of the Mn2–Mn3 pairs at 3.44 Å, none of the Mn3–Mn4 pairs at 3.48 Å and none of the Mn1–Mn2 pairs at 3.64 Å", "energy_meV_per_magnetic_atom": -4.9}, {"order": "spins opposed in none of the Mn1–Mn1 pairs at 2.92 Å, none of the Mn3–Mn4 pairs at 3.42 Å, all of the Mn1–Mn4 pairs at 3.44 Å, none of the Mn2–Mn3 pairs at 3.44 Å, all of the Mn3–Mn4 pairs at 3.48 Å and none of the Mn1–Mn2 pairs at 3.64 Å", "energy_meV_per_magnetic_atom": -4.5}, {"order": "parallel spins", "energy_meV_per_magnetic_atom": 0}, {"order": "spins opposed in all of the Mn1–Mn1 pairs at 2.92 Å, half of the Mn3–Mn4 pairs at 3.42 Å, half of the Mn1–Mn4 pairs at 3.44 Å, half of the Mn2–Mn3 pairs at 3.44 Å, half of the Mn3–Mn4 pairs at 3.48 Å and half of the Mn1–Mn2 pairs at 3.64 Å", "energy_meV_per_magnetic_atom": 34}]}, "ground_state": {"method": "r²SCAN+U", "program": "dft", "energy_above_hull_meV_per_atom": 30}, "notes_on_the_results": {"notes": ["By their coarse meshes of k-points, the list's energies can be several meV off.", "The magnetic order is undecided, since the lowest states are too close to rank with confidence. One of them has a net moment of 6.8 μB per formula unit, and the values are for another. Spins are parallel out to 3.33 Å, and opposed in all of the Mn3–Mn4 pairs at 3.41 Å and in all of the Mn1–Mn4 pairs at 3.42 Å. The spins form alternating (010) layers, 3.1 Å apart.", "This is the lowest state found from 38 collinear starts. The list's distances and energies, per Mn, are from rougher runs with fewer k-points, on the structure relaxed from parallel spins. With the two compared states relaxed and with the full k-points, this state lies 8.9 meV per Mn below parallel spins. The list leaves out further states, from −4.2 up.", "The electrons with a U may settle in several states, and this is the lowest that a search found in this cell.", "The crystal comes out as a metal with its U, which suits insulators: a U favours moments, and an order of charges or orbitals that would open a gap can be missed."]}}